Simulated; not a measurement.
{"formula": "Hf3Cu4Zn2", "space_group": "C2/m", "property": "optical response and colour of a metal", "method": {"name": "r²SCAN", "program": "dft", "known_error": "In our tests on 21 metals, its reflectance near 633 nm missed the measured one by 4 percentage points in the median, but by 19 to 28 in copper, TiN and AuAl₂, and in an earlier test by 38 in VN."}, "notes": ["The spectrum is that of independent particles, without local fields or spin–orbit coupling. The free electrons' damping isn't calculated, but taken as 0.1 eV. The transitions between bands are smeared by 0.1 eV, and their lifetimes, which would smooth peaks and dips, are left out.", "A reflectance is a flat surface's at normal incidence, and the colour is that of its mirror reflection in daylight. They and ε are means over polarisations. The film is free-standing and has that mean ε, and the sunlight is AM1.5G. The sphere is far smaller than the wavelength, and a value for a range is a mean over photon energy. The dip is the lowest clear local minimum from 390 to 750 nm, and its place is only rough.", "r²SCAN puts the filled d bands of Cu too high, so any transitions from them begin too low, in a true metal by some tenths of an eV.", "The lowest plasmon is taken as the first energy at which ε₁ rises through zero with an ε₂ under 2, or under 5 if that zero is sharp. The strongest peak of energy loss can lie far higher. Over 8 eV ε₁ often grazes zero, so the plasmon can be many eV wide, and another zero could have counted. Its energy hasn't been tested against measurement."], "values": {"unscreened_plasma_energy_of_free_electrons_eV": 4.77, "least_unscreened_plasma_energy_over_polarisations_eV": 3.88, "polarisation_of_plasmon_and_onset": "in the direction in which the crystal conducts best", "lowest_plasmon_eV": 15.41, "interband_onset_eV": null, "reflectance_percent": {"450 nm": 52, "550 nm": 62, "633 nm": 60, "650 nm": 59}, "permittivity_at_633_nm": {"ε1": -6.8, "ε2": 23}, "dip_in_reflectance": {"wavelength_nm": 740, "reflectance_percent": 58}, "interband_ε2": {"0.5 eV": 52, "0.75 eV": 36, "1 eV": 35, "1.25 eV": 31, "1.5 eV": 26, "2 eV": 23, "3 eV": 9.9, "5 eV": 6.9}, "plasmonic_quality_−ε1/ε2_at_633_nm": 0.29, "colour_CIELAB": {"L*": 82, "a*": -3, "b*": 7, "C*": 8}, "sunlight_absorbed_by_an_opaque_piece_percent": 39, "daylight_through_a_10_nm_film_percent": 22, "width_of_hyperbolic_range_eV": 0.0, "absorption_of_a_small_sphere_in_water_um2_per_um3": {"400 to 700 nm": 16, "700 to 1350 nm": 5.3}, "mean_interband_ε2_from_800_to_2500_nm": 34}, "structure": {"cell": {"a": 9.446, "b": 4.283, "c": 7.945, "beta": 121.08}, "sites": [["Hf", "2a", 0, 0, 0], ["Hf", "4i", 0.3369, 0, 0.3268], ["Cu", "4i", 0.0591, 0, 0.3924], ["Cu", "4i", 0.2754, 0, 0.9418], ["Zn", "4i", 0.3808, 0, 0.7143]], "relaxed_in": "r²SCAN", "starting_structure": "a calculated one from the Alexandria database"}, "ground_state": {"method": "r²SCAN", "program": "dft", "energy_above_hull_meV_per_atom": 58, "magnetic_order": "none"}, "notes_on_the_results": {"notes": ["The free electrons' plasma energy is 4.77 eV (6.1 at 51° from a, 4.1 at 20° from c and 3.9 along b). The plasmon is given for light polarised in the direction in which the crystal conducts best. With the transitions between bands, the lowest plasmon lies at 15.41 eV, where that polarisation's ε₁ rises through zero and ε₂, with the free electrons' part, is 0.70.", "Up to 8 eV, the mean ε₂ of the transitions between bands has a local peak of 7.2 at 7.0 eV. For light polarised in the direction in which the crystal conducts best, the ε₂ of the transitions between bands is already over 1 at 0.3 eV, the lowest energy that is looked at, so no onset is given. A clear window, in which it stays under 1 just above the plasmon, is looked for only where the plasmon lies under 5 eV.", "At 633 nm, by axis, ε is −23 + 32i at 53° from a, 1.1 + 19i along b and 1.9 + 19i at 22° from c. Depending on the polarisation, the reflectance runs from 51 to 75%, a contrast of 24 points.", "The absorption of a small sphere of it in water has no strong, clear peak between 0.5 and 5 eV, but rises to 66 μm² per μm³ by 5 eV. The sphere's plasmon needs ε₁ near −3.5 and a small ε₂.", "From 2.77 eV to 3.78 eV, ε₁ is negative for one polarisation and positive for another, and that is the widest of several such stretches. But to count as hyperbolic it has to be larger in size than ε₂ in both, and no such range is 0.05 eV wide. Within that stretch it comes nearest at 3.32 eV, where ε is −7.5 + 9.6i at 52° from a and 3.0 + 11i along b."]}, "run_times": {"this_property": ["r²SCAN single point with independent-particle optics (9 atoms, 480 k-points, 240-point k-mesh for the optics, 149 bands, k·p interpolation between the k-points): 4.0 min on 4 vCPUs (AMD EPYC)."]}}